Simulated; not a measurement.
{"formula": "La4RhCu3", "space_group": "Pmm2", "property": "magnetic moments under pressure", "method": {"name": "r²SCAN, from cells of slightly less and more volume with the shape and atoms relaxed, at 0 K", "program": "dft", "known_error": "In our tests of r²SCAN on three strongly magnetic metals, the net moment's fall with pressure was within 12% of the measured one in two of them, but three times too small in YFe₂, and in 29 crystals whose d ln m/d ln V was 1 or more, another meta-GGA found no magnetic order in half, and typically differed by a factor of two in the rest."}, "caution": "The crystal's structure or ground state is in some doubt; see the notes after the results.", "values": {"log_moment_slope_with_log_volume": 0.6, "hydrostatic_bulk_modulus_GPa": 56.5}, "structure": {"cell": {"a": 4.038, "b": 4.565, "c": 10.738}, "sites": [["La", "1a", 0, 0, 0], ["La", "1b", 0, 0.5, 0.2893], ["La", "1c", 0.5, 0, 0.5218], ["La", "1d", 0.5, 0.5, 0.7898], ["Rh", "1a", 0, 0, 0.7398], ["Cu", "1b", 0, 0.5, 0.5855], ["Cu", "1c", 0.5, 0, 0.2091], ["Cu", "1d", 0.5, 0.5, 0.0839]], "relaxed_in": "r²SCAN", "starting_structure": "a calculated one from the Alexandria database"}, "ground_state": {"method": "r²SCAN", "program": "dft", "energy_above_hull_meV_per_atom": 33, "magnetic_order": "ferromagnetic", "kind_of_order_is_decided_in_this_method": false}, "notes_on_the_results": {"notes": ["With 2% less and more volume (steps of 0.02 in ln V), and the shape and atoms relaxed, in the same magnetic order, the pressure changes by +1.17 and −1.09 GPa, which is a bulk modulus of 56.5 GPa. Each 1% of volume changes a by 0.37%, b by 0.34% and c by 0.28%.", "The integral of the spin density's size, which is 0.10 μB per atom, changes by −1.41% when squeezed and by +1.00% when stretched, so d ln m/d ln V is 0.60. The net moment changes by +0.006 and −0.009 μB per formula unit.", "The remaining notes are on the crystal's structure and ground state.", "The magnetic order is undecided, since a rougher run with opposed spins, which are slight within the atomic spheres, ended near or below parallel spins and wasn't followed up. DFT often gives a metal weak moments that the real one lacks, so this one's may not be real."]}, "run_times": {"this_property": ["r²SCAN relaxation in a fixed cell, 8 runs (8 atoms, 432 k-points, spin-polarised): from 58 s (1 step) to 2.4 min (4 steps) on 16 vCPUs (AMD EPYC), summing to 13 min."]}}